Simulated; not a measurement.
{"formula": "Ti2NbGe", "space_group": "P4/mmm", "property": "orbital make-up of the electronic states", "method": {"name": "r²SCAN, with Löwdin's projections of the states", "program": "our DFT code", "known_error": "In our tests on 61 crystals, our DFT code and VASP agreed within 0.05 eV on a centre and 1 point on a share nine times in ten, but another choice of orbitals often changes a share by 10 to 60% of itself, and typically moves a centre by 0.1 eV, or by 0.3 for an early metal's d and 0.7 for a metal's p."}, "notes": ["Our DFT code projects the states on free atoms' orbitals, made orthogonal by Löwdin's method, and our own script averages over energy, so counts and shares are approximate.", "A shell's centre is the mean energy of the middle 80% of its filled states, over all its element's atoms, and its marks are the means around their 10% and 90% points. Its count includes its share of the bonds, so a formally empty shell has one too.", "Energies are from the Fermi level, and states are counted down to −17 eV. A shell may have gaps between its marks, so its centre is a mean and needn't be a level. Weight in a distant band can pull a mark far out, and the centre too.", "Densities of states are of both spins, and are converged to about 5%, except beside narrow peaks and in dips. Those at the Fermi level are averaged over about 0.1 eV, so beside a steep edge they take in its tail.", "The rest of the states lies in shells that aren't named, such as most elements' outer s, or in no orbital, as between the atoms. Most metals' empty p shells aren't projected on, so their neighbours' counts and shares take in part of that weight."], "structure": {"cell": {"a": 4.276, "c": 3.519}, "sites": [["Ti", "2e", 0, 0.5, 0.5], ["Nb", "1a", 0, 0, 0], ["Ge", "1c", 0.5, 0.5, 0]], "relaxed_in": "r²SCAN", "starting_structure": "a calculated one from the Alexandria database"}, "values": {"filled_shells": {"Ti 3d": {"electrons_per_atom": 2.9, "centre_eV": -1.46, "lower_mark_eV": -3.9, "upper_mark_eV": -0.3}, "Nb 4d": {"electrons_per_atom": 4.6, "centre_eV": -1.58, "lower_mark_eV": -3.9, "upper_mark_eV": -0.4}, "Ge 4s": {"electrons_per_atom": 1.3, "centre_eV": -9.24, "lower_mark_eV": -10.0, "upper_mark_eV": -7.0}, "Ge 4p": {"electrons_per_atom": 3.2, "centre_eV": -3.22, "lower_mark_eV": -4.8, "upper_mark_eV": -1.2}}, "states_at_the_fermi_level_per_eV_per_atom": 0.62, "mean_states_per_eV_per_atom_in_ranges_from_the_fermi_level": {"−1.5 to 0 eV": 1.14, "−0.3 to 0 eV": 0.88, "0 to 0.3 eV": 0.53, "0 to 1.5 eV": 0.66}, "shares_at_the_fermi_level_percent": {"Ti 3d": 61, "Nb 4d": 26, "Ge 4p": 5, "the rest": 9}, "states_at_the_fermi_level_per_eV_per_atom_of_its_element": {"Ti 3d": 0.75, "Nb 4d": 0.64, "Ge 4s": 0.007, "Ge 4p": 0.11}}, "ground_state": {"method": "r²SCAN", "program": "our DFT code", "energy_above_hull_meV_per_atom": 60, "magnetic_order": "none"}, "notes_on_the_results": {"notes": ["Within 1.5 eV of the Fermi level the density of states, per eV and atom and averaged over about 0.1 eV, is highest (1.40) at −0.85 eV. It stays above half of that from −1.93 to −0.08 eV, which reaches beyond those 1.5 eV. Within 1.5 eV of the Fermi level it is lowest (0.40) at +0.40 eV."]}, "run_times": {"this_property": ["Our DFT code, r²SCAN single point with density of states (4 atoms, 640 k-points, 4,275-point k-mesh for the density of states): 19 s on 4 vCPUs (AMD EPYC)."]}}